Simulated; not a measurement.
{"formula": "In3AlAs4", "space_group": "P-43m", "property": "a dopant's or impurity's charge states, levels and formation energy", "of": {"defect": "Pd on Al's site"}, "series": ["Guests on Al's site in In3AlAs4 (P-43m)", "Pd on Al's site in different crystals"], "results": {"r²SCAN+rVV10": {"method": {"name": "r²SCAN+rVV10 supercell at one k-point, searched from several starting structures in PBEsol, corrected for its size, and set against HSE06's band edges, with the energies of the states that are stable or nearly so from a larger supercell of 96 atoms at four k-points", "program": "VASP 6.6.1 for the supercells and the alignment of the band edges, and our DFT code for the host's permittivities, gap in HSE06 and competing phases, with our own scripts for the search, the relaxations and the size correction", "known_error": "As it's run here, against 33 measured levels of 4d and 5d metals on a site (21 in Si or Ge), this method was 0.18 eV off on average, or 14% of the gap (35% at worst), and mostly too high, where guessing mid-gap is 26% off. Any that it didn't find in the gap (5) count as at its edge. That passed our mark. The tests of the method as it's run here weren't blind: the calculation, and our rules for which values count, were refined after results on those cases had been seen, though nothing was fitted to them. Formation energies were checked only for 8 interstitial 3d metals in Si, and were 0.43 eV (16%) from measured ones on average, and mostly too low.", "formation_energies": "They are VASP's, all raised by 0.03 eV, which is our DFT code's difference from it on single points at a charge of 0, each with its own elements. That is because VASP's PAW files here are lighter."}, "values": {"host_band_gap_in_HSE06_eV": 1.04, "stable_charges": [2, 1, 0, -1], "transition_levels": [{"charges": "+2/+1", "above_valence_band_eV": 0.04, "below_conduction_band_eV": 1.0}, {"charges": "+1/0", "above_valence_band_eV": 0.32, "below_conduction_band_eV": 0.72}, {"charges": "0/-1", "above_valence_band_eV": 0.68, "below_conduction_band_eV": 0.36}], "formation_energy_with_fermi_level_at_valence_band_top_eV": {"+2": 1.92, "+1": 1.96, "0": 2.28, "-1": 2.95, "-2": 4.09, "-3": 5.58}, "formation_energy_with_fermi_level_in_mid_gap_eV": 2.28, "growth_for_these_energies": {"favours_the_defect": "most", "chemical_potentials_from_elements_at_0_K_eV": {"Pd": -0.78, "Al": -1.06}, "in_equilibrium_with": ["the phases into which the crystal would decompose, in its place", "solid PdAs₂ from the Materials Project", "solid AlAs from the Materials Project", "solid PdAl from the Materials Project"]}, "unpaired_electrons": {"+2": 1, "+1": null, "0": null, "-1": null}, "capture_of_a_carrier": {"check_of_the_relaxation_energy": {"method": "r²SCAN+rVV10 in VASP, on its own structures, corrected for each cell's size", "in_the_first_supercell_at_one_k_point_eV": 0.13, "in_96_atoms_with_four_k_points_eV": 0.07, "note": "If the defect's level is nearly degenerate, those four can hide a real Jahn–Teller distortion, and that cell's value may itself be too low."}, "doubt": "In r²SCAN+rVV10 a larger supercell with four k-points makes the relaxation energy 46% lower. If the defect's level is nearly degenerate, those four can hide a real Jahn–Teller distortion, and that cell's value may itself be too low. Neither cell's value is known to be right. This capture's own is the first cell's, so it and the distance, Huang–Rhys factor, barrier and emission that go with it can't be trusted. The zero-phonon line doesn't depend on it.", "charge_before": -1, "captures": "hole", "zero_phonon_line_eV": 0.67, "relaxation_energy_eV": 0.13, "mean_phonon_energy_meV": 16, "huang_rhys_factor": null, "classical_barrier_to_nonradiative_capture_eV": null, "emission_peak_if_radiative_eV": null, "emission_width_at_300_K_eV": null}}, "bader_charges": {"method": "Bader's partition of r²SCAN+rVV10's density in our DFT code, on VASP's structures and spins, in units of e. They are usually much smaller than formal charges.", "by_the_cell's_charge": {"+2": {"guest": -0.06, "atom_that_it_replaces": 2.08, "nearest_neighbours": [{"element": "As", "count": 4, "mean_charge": -0.49, "in_the_perfect_crystal": -1.15}]}, "+1": {"guest": -0.06, "atom_that_it_replaces": 2.08, "nearest_neighbours": [{"element": "As", "count": 4, "mean_charge": -0.54, "in_the_perfect_crystal": -1.15}]}, "0": {"guest": -0.06, "atom_that_it_replaces": 2.08, "nearest_neighbours": [{"element": "As", "count": 4, "mean_charge": -0.59, "in_the_perfect_crystal": -1.15}]}, "−1": {"guest": -0.07, "atom_that_it_replaces": 2.08, "nearest_neighbours": [{"element": "As", "count": 4, "mean_charge": -0.65, "in_the_perfect_crystal": -1.15}]}}}, "second_code": {"method": "Our DFT code repeated the stable states in r²SCAN+rVV10 as single points on VASP's structures and spins, with its own PAW files and its own energies of the elements. It then searched each for a lower electronic state, with the spin free and the atoms held. The structures, the band edges, any change in a larger supercell and any hydrogen-like estimate are taken from the first calculation, so those aren't checked.", "levels_above_valence_band": {"(+2/+1)": {"VASP_eV": 0.04, "dft_eV": 0.04, "difference_as_percent_of_the_gap": 0.5}, "(+1/0)": {"VASP_eV": 0.32, "dft_eV": 0.32, "difference_as_percent_of_the_gap": -0.3}, "(0/−1)": {"VASP_eV": 0.68, "dft_eV": 0.67, "difference_as_percent_of_the_gap": -0.8}}, "formation_energy_from_the_elements_in_mid_gap": {"VASP_eV": 2.54, "dft_eV": 2.56, "difference_as_percent": 1.1}, "search_by_charge": {"+2": "It found no state more than 0.05 eV lower.", "+1": "It found no state more than 0.05 eV lower.", "0": "It found no state more than 0.05 eV lower.", "−1": "It found no state more than 0.05 eV lower."}}, "g0w0": {"method": "Our DFT code ran G₀W₀ from r²SCAN, without spin–orbit coupling, on the host's own cell, with a k-mesh of 3×3×3, and on the defect's closed shells, with the supercell's 48 sites and one k-point. A closed shell's quasiparticle gives the level with the atoms held, and our own code corrects that for the cell's size, taking its charge as a point. VASP's energy of the relaxation that follows is added where an electron leaves, and subtracted where one arrives. A level that takes several electrons at once is the mean of its steps. These levels weren't converged in the cell's size or checked against measurements, and a d or f level can depend strongly on the functional from which G₀W₀ starts.", "host's_gap_eV": 1.07, "levels": {"(+1/0)": {"r²SCAN+rVV10's_level_as_percent_of_HSE06's_gap": 31, "G₀W₀'s_level_above_its_valence_band_eV": 0.33, "as_percent_of_its_gap": 31, "steps": [{"from_charge": 1, "to_charge": 0, "G₀W₀'s_level_with_the_atoms_held_eV": 0.24, "r²SCAN+rVV10's_relaxation_energy_eV": 0.08, "change_in_a_larger_supercell_eV": 0.17}]}}}}, "HSE06": {"method": {"name": "HSE06 supercell at one k-point, with the atoms relaxed from where r²SCAN+rVV10 left them after a search in PBEsol, and corrected for its size, with r²SCAN+rVV10's changes of energy in a larger supercell of 96 atoms at four k-points", "program": "Our DFT code, after the semilocal runs in VASP 6.6.1, with our own scripts for the search, the relaxations and the size correction", "known_error": "As it's run here, against 33 measured levels of 4d and 5d metals on a site (21 in Si or Ge), this method was 0.12 eV off on average, or 10% of the gap (32% at worst), and mostly too high, where guessing mid-gap is 26% off. Any that it didn't find in the gap (6) count as at its edge. That passed our mark. The tests of the method as it's run here weren't blind: the calculation, and our rules for which values count, were refined after results on those cases had been seen, though nothing was fitted to them."}, "values": {"host_band_gap_eV": 1.04, "stable_charges": [1, 0, -1], "transition_levels": [{"charges": "+1/0", "above_valence_band_eV": 0.22, "below_conduction_band_eV": 0.81}, {"charges": "0/-1", "above_valence_band_eV": 0.61, "below_conduction_band_eV": 0.43}], "capture_of_a_carrier": {"check_of_the_relaxation_energy": {"method": "r²SCAN+rVV10 in VASP, on its own structures, corrected for each cell's size", "in_the_first_supercell_at_one_k_point_eV": 0.13, "in_96_atoms_with_four_k_points_eV": 0.07, "note": "If the defect's level is nearly degenerate, those four can hide a real Jahn–Teller distortion, and that cell's value may itself be too low."}, "doubt": "In r²SCAN+rVV10 a larger supercell with four k-points makes the relaxation energy 46% lower. If the defect's level is nearly degenerate, those four can hide a real Jahn–Teller distortion, and that cell's value may itself be too low. Neither cell's value is known to be right. This capture's own is the first cell's, so it and the distance, Huang–Rhys factor, barrier and emission that go with it can't be trusted. The zero-phonon line doesn't depend on it.", "charge_before": -1, "captures": "hole", "zero_phonon_line_eV": 0.61, "relaxation_energy_eV": 0.15, "mean_phonon_energy_meV": 15, "huang_rhys_factor": null, "classical_barrier_to_nonradiative_capture_eV": null, "emission_peak_if_radiative_eV": null, "emission_width_at_300_K_eV": null}}}, "DD-RSH-CAM": {"method": {"name": "DD-RSH-CAM supercell at one k-point, with the atoms relaxed from where r²SCAN+rVV10 left them after a search in PBEsol, and corrected for its size, with r²SCAN+rVV10's changes of energy in a larger supercell of 96 atoms at four k-points", "program": "Our DFT code, after the semilocal runs in VASP 6.6.1, with our own scripts for the search, the relaxations and the size correction", "known_error": "As it's run here, against 31 measured levels of 4d and 5d metals on a site (21 in Si or Ge), this method was 0.17 eV off on average, or 13% of the gap (32% at worst), and mostly too high, where guessing mid-gap is 25% off. Any that it didn't find in the gap (6) count as at its edge. That passed our mark. It gave no value for 2 more. The tests of the method as it's run here weren't blind: the calculation, and our rules for which values count, were refined after results on those cases had been seen, though nothing was fitted to them."}, "values": {"host_band_gap_eV": 1.15, "stable_charges": [1, 0, -1, -2], "transition_levels": [{"charges": "+1/0", "above_valence_band_eV": 0.24, "below_conduction_band_eV": 0.91}, {"charges": "0/-1", "above_valence_band_eV": 0.6, "below_conduction_band_eV": 0.56}, {"charges": "-1/-2", "above_valence_band_eV": 1.14, "below_conduction_band_eV": 0.01}], "capture_of_a_carrier": {"check_of_the_relaxation_energy": {"method": "r²SCAN+rVV10 in VASP, on its own structures, corrected for each cell's size", "in_the_first_supercell_at_one_k_point_eV": 0.13, "in_96_atoms_with_four_k_points_eV": 0.07, "note": "If the defect's level is nearly degenerate, those four can hide a real Jahn–Teller distortion, and that cell's value may itself be too low."}, "doubt": "In r²SCAN+rVV10 a larger supercell with four k-points makes the relaxation energy 46% lower. If the defect's level is nearly degenerate, those four can hide a real Jahn–Teller distortion, and that cell's value may itself be too low. Neither cell's value is known to be right. This capture's own is the first cell's, so it and the distance, Huang–Rhys factor, barrier and emission that go with it can't be trusted. The zero-phonon line doesn't depend on it.", "charge_before": -1, "captures": "hole", "zero_phonon_line_eV": 0.6, "relaxation_energy_eV": 0.16, "mean_phonon_energy_meV": 15, "huang_rhys_factor": null, "classical_barrier_to_nonradiative_capture_eV": null, "emission_peak_if_radiative_eV": null, "emission_width_at_300_K_eV": null}}}}, "agreement": "The functionals r²SCAN+rVV10, HSE06 and DD-RSH-CAM agree that this defect can turn positive (a donor level) or negative (an acceptor level), but not on its charges: in r²SCAN+rVV10 it is stable at a charge of +2, +1, 0 and −1; in HSE06 at +1, 0 and −1; in DD-RSH-CAM at +1, 0, −1 and −2. A level counts here however deep it is, and needn't dope the crystal. Of the levels that can be compared, (0/−1) differs most: r²SCAN+rVV10, HSE06 and DD-RSH-CAM put it 65%, 59% and 52% of the way up their gaps, and differ by 13% of the gap. These results aren't independent: the hybrids start from r²SCAN+rVV10's structures and spins, or from each other's, and try no other charge, and r²SCAN+rVV10 takes HSE06's band edges.", "formation_energy_from_the_elements_in_mid_gap": {"about": "The guest comes from its element at 0 K, and any atom that it replaces returns to its own, so no compound limits their chemical potentials. The Fermi level is in the middle of HSE06's gap, and each method has its own lowest charge there. The elements have r²SCAN's structures and magnetic orders in each method, but for weak moments and moves worth under 0.05 eV, and any change that r²SCAN found in a larger supercell is added in each. Unless it's noted otherwise, the r²SCAN and rev-vdW-DF2 values are VASP's, shifted by our DFT code's difference from it on single points in r²SCAN. The HSE06 value comes from the same code and supercells as its levels, with no dispersion forces. The rev-vdW-DF2 value comes from single points in VASP on r²SCAN's structures and spins, at each charge within 0.5 eV of the lowest in r²SCAN. HSE06's and rev-vdW-DF2's formation energies haven't been checked against measurements. HSE06's value rests on elemental Pd, and a hybrid is poorly suited to a metal with partly filled d bands.", "r²SCAN+rVV10": {"program": "VASP, shifted towards our DFT code", "charge": 0, "energy_eV": 2.56}, "HSE06": {"program": "our DFT code", "charge": 0, "energy_eV": 2.4, "by_charge_with_fermi_level_at_valence_band_top_eV": {"+1": 2.17, "0": 2.4, "−1": 3.01}}, "rev-vdW-DF2": {"program": "VASP, shifted towards our DFT code", "charge": 0, "energy_eV": 2.23}, "agreement": {"on_the_sign": "they agree", "spread_eV": 0.33, "spread_as_percent_of_the_mean_size": 14}}, "explaining_quantities": {"about": "These are for the first supercell, and the charges that came out stable, except those whose energy is only an estimate. Each functional relaxes from the last one's structure, and stops once it's predicted to gain under 8 meV more (16 in r²SCAN, after its first step), so distances may be a few hundredths of an Å off its own minimum, or still the last one's. One k-point can split bonds that should be equal, by as much as 6% for a soft centre in a narrow gap, and so a splitting of that size doesn't show a real distortion. A guest's move off its site may be false too. Orbitals are Kohn–Sham ones at the supercell's one k-point, which misses the band edges, and count from that functional's own valence-band top with no correction for the cell's charge, so they aren't transition levels. The nearest atoms needn't all be bonded.", "host_band_edges_on_r²SCAN+rVV10's_structure_with_the_mean_potentials_aligned": {"r²SCAN+rVV10": {"valence_band_top_eV": 0.0, "conduction_band_bottom_eV": 0.74}, "HSE06": {"valence_band_top_eV": -0.17, "conduction_band_bottom_eV": 0.87}}, "host_static_permittivity_in_r²SCAN_principal_values": [13.6, 13.6, 13.6], "r²SCAN+rVV10": {"moments_and_shares": "within VASP's atomic spheres", "nearest_atoms_of_the_replaced_atom_Å": {"As": [2.48, 2.48, 2.48, 2.48]}, "by_charge": {"+2": {"nearest_atoms_Å": {"As": [2.42, 2.43, 2.43, 2.43]}, "guest_off_its_site_Å": 0.07, "largest_move_of_a_host_atom_Å": 0.11, "the_cell's_moment_μB": 1, "moment_on_the_guest_μB": 0.2, "highest_filled_orbital": {"eV": -0.24, "percent_on_the_guest": 23}, "lowest_empty_orbital": {"eV": 0.0, "percent_on_the_guest": 28}}, "+1": {"is_settled": false, "nearest_atoms_Å": {"As": [2.41, 2.42, 2.46, 2.46]}, "guest_off_its_site_Å": 0.23, "largest_move_of_a_host_atom_Å": 0.21, "the_cell's_moment_μB": 0, "highest_filled_orbital": {"eV": -0.13, "percent_on_the_guest": 25}, "lowest_empty_orbital": {"eV": 0.12, "percent_on_the_guest": 31}}, "0": {"is_settled": false, "nearest_atoms_Å": {"As": [2.42, 2.42, 2.48, 2.48]}, "guest_off_its_site_Å": 0.25, "largest_move_of_a_host_atom_Å": 0.21, "the_cell's_moment_μB": 1, "moment_on_the_guest_μB": 0.28, "highest_filled_orbital": {"eV": 0.02, "percent_on_the_guest": 30}, "lowest_empty_orbital": {"eV": 0.39, "percent_on_the_guest": 39}}, "-1": {"is_settled": false, "nearest_atoms_Å": {"As": [2.44, 2.44, 2.47, 2.48]}, "guest_off_its_site_Å": 0.16, "largest_move_of_a_host_atom_Å": 0.11, "the_cell's_moment_μB": 2, "moment_on_the_guest_μB": 0.64, "highest_filled_orbital": {"eV": 0.27, "percent_on_the_guest": 35}, "lowest_empty_orbital": {"eV": 0.66, "percent_on_the_guest": 45}}}}, "HSE06": {"moments_and_shares": "Hirshfeld's and Voronoi's, in our DFT code", "nearest_atoms_of_the_replaced_atom_Å": {"As": [2.48, 2.48, 2.48, 2.48]}, "by_charge": {"+1": {"nearest_atoms_Å": {"As": [2.42, 2.42, 2.46, 2.46]}, "guest_off_its_site_Å": 0.24, "largest_move_of_a_host_atom_Å": 0.23, "the_cell's_moment_μB": 0, "highest_filled_orbital": {"eV": -0.24, "percent_on_the_guest": 12}, "lowest_empty_orbital": {"eV": 0.4, "percent_on_the_guest": 21}}, "0": {"no_atom_moved_in_this_functional": true, "nearest_atoms_Å": {"As": [2.42, 2.42, 2.48, 2.48]}, "guest_off_its_site_Å": 0.25, "largest_move_of_a_host_atom_Å": 0.21, "the_cell's_moment_μB": 1, "moment_on_the_guest_μB": 0.3, "highest_filled_orbital": {"eV": -0.08, "percent_on_the_guest": 15}, "lowest_empty_orbital": {"eV": 0.7, "percent_on_the_guest": 27}}, "-1": {"nearest_atoms_Å": {"As": [2.46, 2.46, 2.49, 2.49]}, "guest_off_its_site_Å": 0.16, "largest_move_of_a_host_atom_Å": 0.13, "the_cell's_moment_μB": 2, "moment_on_the_guest_μB": 0.73, "highest_filled_orbital": {"eV": 0.16, "percent_on_the_guest": 19}, "lowest_empty_orbital": {"eV": 1.05, "percent_on_the_guest": 33}}}}, "DD-RSH-CAM": {"moments_and_shares": "Hirshfeld's and Voronoi's, in our DFT code", "nearest_atoms_of_the_replaced_atom_Å": {"As": [2.48, 2.48, 2.48, 2.48]}, "by_charge": {"+1": {"nearest_atoms_Å": {"As": [2.41, 2.42, 2.45, 2.45]}, "guest_off_its_site_Å": 0.25, "largest_move_of_a_host_atom_Å": 0.24, "the_cell's_moment_μB": 0, "highest_filled_orbital": {"eV": -0.26, "percent_on_the_guest": 10}, "lowest_empty_orbital": {"eV": 0.49, "percent_on_the_guest": 20}}, "0": {"nearest_atoms_Å": {"As": [2.42, 2.42, 2.49, 2.49]}, "guest_off_its_site_Å": 0.28, "largest_move_of_a_host_atom_Å": 0.24, "the_cell's_moment_μB": 1, "moment_on_the_guest_μB": 0.33, "highest_filled_orbital": {"eV": -0.11, "percent_on_the_guest": 12}, "lowest_empty_orbital": {"eV": 0.82, "percent_on_the_guest": 26}}, "-1": {"nearest_atoms_Å": {"As": [2.46, 2.46, 2.49, 2.49]}, "guest_off_its_site_Å": 0.17, "largest_move_of_a_host_atom_Å": 0.13, "the_cell's_moment_μB": 2, "moment_on_the_guest_μB": 0.79, "highest_filled_orbital": {"eV": 0.09, "percent_on_the_guest": 15}, "lowest_empty_orbital": {"eV": 1.21, "percent_on_the_guest": 34}}, "-2": {"nearest_atoms_Å": {"As": [2.46, 2.46, 2.46, 2.46]}, "guest_off_its_site_Å": 0.02, "largest_move_of_a_host_atom_Å": 0.12, "the_cell's_moment_μB": 1, "moment_on_the_guest_μB": 0.51, "highest_filled_orbital": {"eV": 0.36, "percent_on_the_guest": 23}, "lowest_empty_orbital": {"eV": 1.7, "percent_on_the_guest": 39}}}}}, "structure": {"host": {"relaxed_in": "r²SCAN+rVV10", "relaxed_by": "our DFT code", "cell": {"a": 5.973}, "sites": [["In", "3c", 0, 0.5, 0.5], ["Al", "1a", 0, 0, 0], ["As", "4e", 0.2392, 0.2392, 0.2392]], "starting_structure": "an ordered model of a disordered alloy, made by putting other elements into a structure from the Materials Project or the Crystallography Open Database and relaxing it with the learned potential PET-OMat"}, "defect_in_r²SCAN+rVV10": {"supercell_vectors_Å": [[-5.973, -5.973, 5.973], [-5.973, 5.973, 5.973], [-5.973, 0.0, -11.945]], "the_16_nearest_atoms_from_the_guest_by_charge_Å": {"+2": [["As", 1.48, -1.27, -1.43], ["As", 1.42, 1.42, 1.37], ["As", -1.42, 1.42, -1.37], ["As", -1.49, -1.27, 1.44], ["In", 0.05, -2.87, 2.95], ["In", -0.04, -2.87, -2.96], ["In", -3.0, -2.9, -0.03], ["In", 3.01, -2.9, 0.02], ["In", -0.01, 3.01, 2.96], ["In", 0.02, 3.01, -2.97], ["In", 3.03, 0.01, 3.0], ["In", -3.03, 0.02, -3.01], ["In", -3.01, 3.04, 0.03], ["In", 3.01, 3.04, -0.04], ["In", -3.05, 0.09, 3.05], ["In", 3.06, 0.08, -3.05]], "+1, not settled": [["As", 1.56, -1.07, -1.5], ["As", -1.57, -1.06, 1.51], ["As", 1.39, 1.52, 1.33], ["As", -1.4, 1.53, -1.33], ["In", 0.01, -2.67, 2.94], ["In", -0.01, -2.67, -2.94], ["In", -3.0, -2.7, 0.01], ["In", 3.01, -2.71, 0.0], ["In", -3.02, 0.18, -2.98], ["In", 3.02, 0.18, 2.99], ["In", 0.0, 3.12, 2.93], ["In", 0.01, 3.12, -2.93], ["In", 2.99, 3.15, -0.04], ["In", -2.99, 3.16, 0.03], ["In", 3.12, 0.23, -3.1], ["In", -3.12, 0.24, 3.11]], "0, not settled": [["As", 1.55, -1.06, -1.53], ["As", -1.55, -1.05, 1.53], ["As", 1.4, 1.51, 1.39], ["As", -1.4, 1.51, -1.39], ["In", 0.0, -2.65, 2.97], ["In", 0.0, -2.66, -2.97], ["In", -2.98, -2.66, 0.01], ["In", 2.99, -2.66, -0.01], ["In", 3.02, 0.23, 3.02], ["In", -3.02, 0.23, -3.02], ["In", 0.02, 3.13, 2.94], ["In", -0.01, 3.13, -2.94], ["In", 2.96, 3.13, 0.0], ["In", -2.96, 3.13, -0.01], ["In", 3.12, 0.23, -3.11], ["In", -3.12, 0.25, 3.11]], "-1, not settled": [["As", 1.51, -1.23, -1.48], ["As", -1.51, -1.22, 1.48], ["As", -1.4, 1.52, -1.37], ["As", 1.39, 1.52, 1.38], ["In", -0.04, -2.79, 2.97], ["In", 0.04, -2.79, -2.97], ["In", -3.0, -2.81, 0.05], ["In", 3.0, -2.81, -0.05], ["In", -2.98, 0.17, -2.97], ["In", 2.97, 0.17, 2.97], ["In", -0.02, 3.09, -2.95], ["In", 0.02, 3.09, 2.95], ["In", 2.97, 3.1, 0.02], ["In", -2.97, 3.1, -0.02], ["In", 3.05, 0.11, -3.04], ["In", -3.05, 0.12, 3.04]]}}}, "notes": {"on all the methods": ["Charges from +3 to −3 were calculated, in a supercell of 48 atoms whose images lie 10.3 Å apart. There, at one mean-value k-point, away from Γ, VASP relaxed 80 defect structures with PBEsol, and then, with r²SCAN+rVV10, the best at each charge that the defect held. A relaxation stops, often at its first step in the second functional, once it is predicted to gain under 4 meV more in the first or 8 meV in the second (16 after its first step), and that gain is counted. One that runs out of steps may have up to 50 meV left. The size correction (after Kumagai and Oba) uses a static permittivity of 13.6. Of the structures in PBEsol, 56 began from random distortions, at charges of +2, +1, 0, −1, −2 and −3. Where PBEsol left other forms near the best there, the lowest few were relaxed in r²SCAN+rVV10 too. That stage found no clearly lower state that is counted.", "Only the nearest neighbours are listed, so longer bonds may be left out.", "Every value leaves out spin–orbit coupling, which in r²SCAN+rVV10 narrows the host's gap by 0.10 eV (14%).", "The host was relaxed with its symmetry kept. On a coarser k-mesh that both codes took, VASP's gap with the supercell's PAW files differs from our DFT code's in HSE06 by −0.013 eV (−1.3%), and in DD-RSH-CAM by −0.074 eV (−6.4%). The conduction-band bottom is set by our DFT code's gap, so depths below it from VASP's cells would change by as much against VASP's own.", "DD-RSH-CAM's share of exact exchange comes from the electronic permittivity in r²SCAN, and wasn't made self-consistent. Fitted to the screening in the random-phase approximation on r²SCAN's bands, its inverse range is 1.17 Å⁻¹.", "The search can still miss a lower structure. In 91 settled defects of a random sample, twelve further random starting structures at each charge that they held lowered the least energy at some Fermi level by over 0.1 eV in 11, in r²SCAN's first supercell. The median of those falls was 0.4 eV (17% of the gap), and the largest 1.9 eV. Counting unstable charges too, 27 of 424 states fell by over 0.1 eV. This record's values include no such further random structures.", "To scale any error here, 0.1 eV is 9.6% of this crystal's gap in HSE06. The tests and other runs of ours that the methods' notes cite mostly used earlier builds of the programs."], "on r²SCAN+rVV10": ["Aligned by the mean electrostatic potential, HSE06's valence-band top lies 0.17 eV below r²SCAN+rVV10's, and its conduction-band bottom 0.13 eV above r²SCAN+rVV10's, whose gap is 0.74 eV with the supercell's settings. Unless it is said below, a deep level stays put while those edges move, so its depth changes by that edge's shift.", "With r²SCAN+rVV10, VASP also relaxed the states that are stable or nearly so in a larger supercell, of 96 atoms whose images lie 14.6 Å apart, and corrected them likewise. That changed their energies by −0.50 eV at +2, −0.30 eV at +1, −0.13 eV at 0, −0.06 eV at −1 and +0.02 eV at −2. In that cell they and the perfect crystal were last relaxed with four k-points in place of one, which by itself changed their energies by up to 0.09 eV. The results include those changes, while the structures and the relaxation that follows a capture are the first cell's. Any other charge takes the change of the nearest one that was repeated. Counting from the valence-band top, the first cell alone gave (+1/0) at 0.15 eV; (0/−1) at 0.61 eV. A still larger cell might move (+2/+1), (+1/0) and the formation energy by up to as much again, either way.", "At a charge of −1, with two unpaired electrons and 48% of the atoms' spin on one Pd, it has 4 As at 2.44 to 2.48 Å, where Al had 4 As at 2.47 Å. At a charge of 0, with one unpaired electron and 43% of the atoms' spin on one Pd, it has 4 As at 2.42 to 2.48 Å, where Al had 4 As at 2.47 Å, and lies 0.3 Å off the site. At a charge of +1, it has 4 As at 2.41 to 2.46 Å, where Al had 4 As at 2.47 Å. At a charge of +2, with one unpaired electron and 46% of the atoms' spin on one Pd and one As, it has 4 As at 2.43 Å, where Al had 4 As at 2.47 Å.", "These energies put the crystal 8 meV per atom above its competing phases of other formulas, which is within the functional's error, so it is taken as level with them, which narrows the chemical potentials' range or fixes them.", "At a charge of −1 the defect can capture a hole from the valence-band top, which frees 0.67 eV. The atoms then move, by 3.8 amu^½ Å in mass-weighted distance, and give 0.13 eV to phonons. Of that relaxation, 0.03 eV is the correction for the cell's size, mostly for the ions' polarisation beyond it. The motion and its forces are only those within the cell. By the forces that set off that motion, the phonons' mean energy is 16 meV. Any error in HSE06's gap passes into these energies. This isn't the light of a transition within Pd's own d or f shells, which wasn't calculated. In our tests of an earlier version of this method in GaN, emission peaks were 0.15 to 0.9 eV too low, or 4 to 26% of its gap. In r²SCAN+rVV10 a larger supercell with four k-points makes the relaxation energy 46% lower. If the defect's level is nearly degenerate, those four can hide a real Jahn–Teller distortion, and that cell's value may itself be too low. Neither cell's value is known to be right. This capture's own is the first cell's, so it and the distance, Huang–Rhys factor, barrier and emission that go with it can't be trusted. The zero-phonon line doesn't depend on it.", "Where Pd has a partly filled d or f shell, its levels are less sure, since r²SCAN misplaces such a shell. The spin isn't settled, since in the first supercell, with two unpaired electrons the charge of +1 lies only about 0.03 eV higher than with none; and with three unpaired electrons the charge of 0 lies only about 0.01 eV higher than with one; and with no unpaired electrons the charge of −1 lies only about 0.01 eV higher than with two. That near the valence-band top, and at so high a charge, (+2/+1) may not lie in the gap at all, given the error of the correction for the cell's size.", "These numbers aren't settled, and are only for information. With the Fermi level at the valence-band top, the formation energy came out at 2.38 eV at a charge of +3.", "The level (+2/+1) lies inside r²SCAN's own valence band, and would leave the gap if it moved with that edge to HSE06's.", "The chemical potentials rest on energies at 0 K in r²SCAN+rVV10, by our DFT code, of the elements, the host and any competing phases, each relaxed within its symmetry and searched for lower magnetic states in small cells. Those phases were picked from lists of known and predicted crystals by earlier calculations and learned potentials' estimates, so one may have been missed. Unmeasured cells that seem to be only the host with a little of the guest weren't counted."], "on HSE06": ["Our DFT code then relaxed the perfect cell and ten of the defect's structures in HSE06, on the same lattice but without dispersion forces. The perfect cell's atoms hardly moved. The valence-band top and the gap of 1.04 eV are HSE06's by our DFT code for the crystal's own cell, whose atoms were relaxed likewise, but on a k-mesh and with its symmetry kept. That hardly changed the gap.", "At each structure's end our DFT code searched for a lower electronic state, with the net spin free. The atoms were held in that search, so it can miss a state that is lower only once they have moved. For the states that count it found none more than 0.03 eV lower.", "With r²SCAN+rVV10, VASP also relaxed the states that are stable or nearly so in a larger supercell, of 96 atoms whose images lie 14.6 Å apart, and corrected them likewise. That changed their energies by −0.50 eV at +2, −0.30 eV at +1, −0.13 eV at 0, −0.06 eV at −1 and +0.02 eV at −2. In that cell they and the perfect crystal were last relaxed with four k-points in place of one, which by itself changed their energies by up to 0.09 eV. HSE06 wasn't run in that cell, and its energies at those charges are given the same changes. A still larger cell might move a level by up to as much again, either way. Any other charge takes the change of the nearest one that was repeated.", "As the Fermi level rises through the gap, the defect's charge goes from +1 to 0, then −1. (+1/0) lies 0.22 eV above the valence-band top and 0.81 eV below the conduction-band bottom. (0/−1) lies 0.61 eV above the valence-band top and 0.43 eV below the conduction-band bottom.", "Counting from the valence-band top, the study from r²SCAN+rVV10's energies, in the same gap, has (+2/+1) at 0.04 eV; (+1/0) at 0.32 eV; (0/−1) at 0.67 eV.", "At a charge of −1, with two unpaired electrons and 36% of the atoms' spin on one Pd, it has 4 As at 2.46 to 2.49 Å, where Al had 4 As at 2.47 Å. At a charge of 0, with one unpaired electron and 61% of the atoms' spin on one Pd and two As, it has 4 As at 2.42 to 2.48 Å, where Al had 4 As at 2.47 Å, and lies 0.3 Å off the site. At a charge of +1, it has 4 As at 2.42 to 2.46 Å, where Al had 4 As at 2.47 Å.", "The defect's own relaxation in HSE06 gained 0.02 eV at +3, 0.01 eV at +2, 0.01 eV at +1, 0.00 eV at 0, 0.01 eV at −1, 0.01 eV at −2 and 0.00 eV at −3.", "At a charge of −1 the defect can capture a hole from the valence-band top, which frees 0.61 eV. The atoms then move, by 3.8 amu^½ Å in mass-weighted distance, and give 0.15 eV to phonons. Of that relaxation, 0.03 eV is the correction for the cell's size, mostly for the ions' polarisation beyond it. The motion and its forces are only those within the cell. By the forces that set off that motion, the phonons' mean energy is 15 meV. Any error in HSE06's gap passes into these energies. This isn't the light of a transition within Pd's own d or f shells, which wasn't calculated. This hybrid's light, as it's calculated here, wasn't checked against measurement. In r²SCAN+rVV10 a larger supercell with four k-points makes the relaxation energy 46% lower. If the defect's level is nearly degenerate, those four can hide a real Jahn–Teller distortion, and that cell's value may itself be too low. Neither cell's value is known to be right. This capture's own is the first cell's, so it and the distance, Huang–Rhys factor, barrier and emission that go with it can't be trusted. The zero-phonon line doesn't depend on it.", "Where Pd has a partly filled d or f shell, its levels are less sure, since its starting structures and spins come from semilocal functionals, and a hybrid too can misplace such a shell."], "on DD-RSH-CAM": ["Our DFT code then relaxed the perfect cell and ten of the defect's structures in DD-RSH-CAM, on the same lattice but without dispersion forces. The perfect cell's atoms hardly moved. The valence-band top and the gap of 1.15 eV are DD-RSH-CAM's by our DFT code for the crystal's own cell, whose atoms were relaxed likewise, but on a k-mesh and with its symmetry kept. That hardly changed the gap. DD-RSH-CAM's share of exact exchange falls from 100% at short range to 9% at long range, which is the inverse of the crystal's electronic permittivity, and is half way between at 0.4 Å.", "At each structure's end our DFT code searched for a lower electronic state, with the net spin free. The atoms were held in that search, so it can miss a state that is lower only once they have moved. For the states that count it found none more than 0.03 eV lower.", "With r²SCAN+rVV10, VASP also relaxed the states that are stable or nearly so in a larger supercell, of 96 atoms whose images lie 14.6 Å apart, and corrected them likewise. That changed their energies by −0.50 eV at +2, −0.30 eV at +1, −0.13 eV at 0, −0.06 eV at −1 and +0.02 eV at −2. In that cell they and the perfect crystal were last relaxed with four k-points in place of one, which by itself changed their energies by up to 0.09 eV. DD-RSH-CAM wasn't run in that cell, and its energies at those charges are given the same changes. A still larger cell might move a level by up to as much again, either way. Any other charge takes the change of the nearest one that was repeated.", "As the Fermi level rises through the gap, the defect's charge goes from +1 to 0, then −1, then −2. (+1/0) lies 0.24 eV above the valence-band top and 0.91 eV below the conduction-band bottom. (0/−1) lies 0.60 eV above the valence-band top and 0.56 eV below the conduction-band bottom. (−1/−2) lies 1.14 eV above the valence-band top and 0.01 eV below the conduction-band bottom.", "Counting from the valence-band top, the study from r²SCAN+rVV10's energies, in HSE06's gap of 1.0 eV, has (+2/+1) at 0.04 eV; (+1/0) at 0.32 eV; (0/−1) at 0.67 eV. That puts (+2/+1) 1.00 eV, (+1/0) 0.72 eV and (0/−1) 0.36 eV below HSE06's conduction-band bottom.", "At a charge of −1, with two unpaired electrons and 40% of the atoms' spin on one Pd, it has 4 As at 2.46 to 2.49 Å, where Al had 4 As at 2.47 Å. At a charge of 0, with one unpaired electron and 63% of the atoms' spin on one Pd and two As, it has 4 As at 2.42 to 2.49 Å, where Al had 4 As at 2.47 Å, and lies 0.3 Å off the site. At a charge of −2, with one unpaired electron and 50% of the atoms' spin on one Pd, it has 4 As at 2.46 Å, where Al had 4 As at 2.47 Å. At a charge of +1, it has 4 As at 2.41 to 2.45 Å, where Al had 4 As at 2.47 Å, and lies 0.3 Å off the site.", "The defect's own relaxation in DD-RSH-CAM gained 0.01 eV at +3, 0.00 eV at +2, 0.01 eV at +1, 0.01 eV at 0, 0.01 eV at −1, 0.01 eV at −2 and 0.00 eV at −3.", "At a charge of −1 the defect can capture a hole from the valence-band top, which frees 0.60 eV. The atoms then move, by 4.0 amu^½ Å in mass-weighted distance, and give 0.16 eV to phonons. Of that relaxation, 0.03 eV is the correction for the cell's size, mostly for the ions' polarisation beyond it. The motion and its forces are only those within the cell. By the forces that set off that motion, the phonons' mean energy is 15 meV. Any error in DD-RSH-CAM's gap passes into these energies. This isn't the light of a transition within Pd's own d or f shells, which wasn't calculated. This hybrid's light, as it's calculated here, wasn't checked against measurement. In r²SCAN+rVV10 a larger supercell with four k-points makes the relaxation energy 46% lower. If the defect's level is nearly degenerate, those four can hide a real Jahn–Teller distortion, and that cell's value may itself be too low. Neither cell's value is known to be right. This capture's own is the first cell's, so it and the distance, Huang–Rhys factor, barrier and emission that go with it can't be trusted. The zero-phonon line doesn't depend on it.", "Where Pd has a partly filled d or f shell, its levels are less sure, since its starting structures and spins come from semilocal functionals, and a hybrid too can misplace such a shell. That near the conduction-band bottom, and at so high a charge, (−1/−2) may not lie in the gap at all, given the error of the correction for the cell's size."]}, "run_times": ["HSE06 single point, with a search for lower states, in our DFT code, 2 runs (48 atoms): 199 to 1,244 s each on 8 vCPUs (AMD EPYC, Intel Xeon).", "HSE06 relaxation, with a search for lower states, in our DFT code, 11 runs (48 atoms): 180 to 1,180 s each on 8 vCPUs (AMD EPYC, Intel Xeon).", "HSE06 band edges of the host in our DFT code, 2 runs (8 atoms): 14 to 26 s each on 16 vCPUs (AMD EPYC, Intel Xeon).", "HSE06 relaxation of the host's own cell in our DFT code (8 atoms): 22 s on 8 vCPUs (Intel Xeon).", "DD-RSH-CAM single point, with a search for lower states, in our DFT code, 2 runs (48 atoms): 219 to 823 s each on 8 vCPUs (AMD EPYC).", "DD-RSH-CAM relaxation, with a search for lower states, in our DFT code, 11 runs (48 atoms): 167 to 3,038 s each on 8 vCPUs (AMD EPYC, Intel Xeon).", "DD-RSH-CAM band edges of the host in our DFT code, 2 runs (8 atoms): 13 to 25 s each on 16 vCPUs (AMD EPYC, Intel Xeon).", "DD-RSH-CAM relaxation of the host's own cell in our DFT code (8 atoms): 57 s on 8 vCPUs (Intel Xeon).", "HSE06 single point of a reference in our DFT code, 2 runs (1 atoms): 7 to 12 s each on 8 vCPUs (AMD EPYC).", "r²SCAN+rVV10 single point, with a search for lower states, in our DFT code, 5 runs (48 atoms): 31 to 265 s each on 8 vCPUs (AMD EPYC, Intel Xeon).", "r²SCAN+rVV10 single point of a reference in our DFT code, 2 runs (1 atoms): 4 s each on 8 vCPUs (AMD EPYC, Intel Xeon).", "G₀W₀ of the host in our DFT code (8 atoms): 101 s on 16 vCPUs (Intel Xeon).", "G₀W₀ of a doped supercell in our DFT code (48 atoms): 251 s on 16 vCPUs (Intel Xeon)."]}